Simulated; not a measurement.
{"material": "KNbO₃/Ba₀.₅Pb₀.₅TiO₃ on KTaO₃(001)", "family": "junctions of perovskite oxides", "design": {"substrate": "KTaO3", "face": "001", "first": "KNbO3", "second": "Ba0.5Pb0.5TiO3"}, "junction": "KNbO₃/Ba₀.₅Pb₀.₅TiO₃ on KTaO₃(001)", "structure": "perovskite", "substrate": "KTaO₃", "face": "(001)", "method": {"program": "dft", "version": "0.2.0 for most permittivities and relaxations of superlattices", "settings": "PAW at 520 eV. Each layer is relaxed in r²SCAN as a strained bulk crystal. Its band edges are those of a dielectric-dependent hybrid, which is PBE0 with its share of exact exchange set once to the inverse of the layer's electronic permittivity in r²SCAN. r²SCAN adds the shifts from a finer k-mesh and from spin–orbit coupling. The potentials at the atoms of an r²SCAN superlattice line up the two layers, whose middles are held while the interfaces relax, and the barriers are the mean of its two interfaces'."}, "check_against_measurements": {"summary": "The barrier for holes was compared with five measured junctions (Schafranek et al., 2011; Treske et al., 2015; Baniecki et al., 2017; Kim et al., 2019; Hoffmann et al., 2026), which are too few for a verdict. Two of the five are photoemission values that their authors think 0.3 and 0.4 eV too small, and two more junctions were left out since laboratories disagree. Its mean error was 0.58 eV in a value, more than the measured values' mean size of 0.34 eV, and 0.43 eV in a change between two junctions, which beats predicting no change (0.73 eV) only through one of the five. Two barriers calculated as 1.1 eV were measured as 0.16 and 0.30 eV, and one calculated as −0.54 eV as 0.15 eV. HSE06, which hadn't been chosen beforehand, did better on the same five, with 0.37 eV in a value and 0.16 eV in a change. The barrier for electrons did worse than predicting no change, with a mean error of 1.2 eV on six junctions, whose values were derived from valence offsets and gaps, or from tunnelling fits that their authors call underestimates (Kim et al., 2017 and 2019; Cho et al., 2021). Alloys and the gaps are unchecked.", "properties": {"barrier for holes": {"bar": "missed, with too few cases, an error in a change of 0.43 eV, against a bar of 0.35 and 0.73 for predicting no change, and an error in a value of 0.58 eV, against a bar of 0.17", "least_change_taken_as_resolved": "0.75 eV"}}, "failed": {"barrier for electrons": "an error in a change of 0.83 eV, against a bar of 0.13 and 0.27 for predicting no change"}}, "warnings": "An alloy is one small ordered cell, the interfaces are undoped, and the atoms don't vibrate. Whether a layer could be grown, or would relax its strain, separate or take another structure, is untested. Each bulk layer keeps a centre of inversion, so a ferroelectric is calculated unpolarised. The superlattice's free planes can polarise. In five junctions with a titanate, barring their moves in the plane changed the r²SCAN line-up by up to 0.05 eV. Relaxed in the DFT code's r²SCAN, eleven alloys' lattice constants lay from 0.1% below to 0.8% above the interpolated ones, so an alloy's strains can be out by that much. Two B cations in equal amounts are in rock-salt order, whose gap may be far from a random alloy's. The layers share an AO plane at one interface and a BO₂ plane at the other, and the barriers are the mean of the two. Those planes leave no charge even where the cations' valences differ, so any electron gas is left out.", "definitions": "The barrier for electrons is the second layer's conduction edge less the first's, and that for holes is the first's valence edge less the second's. Of the four methods, the last is the result, and the only one that the check against measurements speaks of. The substrate only sets the lattice in the plane. Strain is positive under tension, against a lattice that in an alloy is interpolated linearly between calculated ones.", "barriers_from_the_first_layer_into_the_second_eV": {"r²SCAN": {"electrons": 0.284, "holes": -0.364}, "HSE06": {"electrons": 0.482, "holes": -0.636}, "dielectric-dependent hybrid": {"electrons": 0.337, "holes": -0.669}, "that hybrid with spin–orbit coupling": {"electrons": 0.356, "holes": -0.673}}, "calculated_alignment": "staggered (type II)", "layers": [{"material": "KNbO₃", "is_an_ordered_model_of_an_alloy": false, "strains_along_the_cell_vectors_in_the_plane_percent": [-0.16, -0.16], "principal_strains_in_the_plane_percent": [-0.16, -0.16], "strain_along_the_growth_percent": 0.06, "mean_bonds_A": {"Nb–O": 1.996}, "mean_B_O_B_angles_degrees": {"in the plane": 180.0, "across the plane": 180.0}, "electronic_permittivity_r2scan": 5.73, "share_of_exact_exchange": 0.175, "orbitals_of_the_edges_r2scan": {"valence": {"O 2p": 1.0}, "conduction": {"Nb 4d": 1.0}}, "gap_eV": {"r²SCAN": 1.952, "HSE06": 2.834, "dielectric-dependent hybrid": 2.947, "that hybrid with spin–orbit coupling": 2.902}, "structure_before_relaxing_A": {"symbols": ["O", "O", "O", "O", "O", "O", "O", "O", "O", "O", "O", "O", "Nb", "Nb", "Nb", "Nb", "K", "K", "K", "K"], "cell": [[5.643, 0.0, 0.0], [0.0, 5.643, 0.0], [0.0, 0.0, 7.999645]], "positions": [[1.269675, 1.551825, -0.20002], [4.091175, 1.269675, 0.20002], [1.551825, 4.373325, -0.20002], [4.373325, 4.091175, 0.20002], [0.28211, 0.0, 1.999911], [2.53939, 2.8215, 1.999911], [1.269675, 1.551825, 4.199842], [4.091175, 1.269675, 3.799803], [1.551825, 4.373325, 4.199842], [4.373325, 4.091175, 3.799803], [-0.28211, 0.0, 5.999734], [3.10361, 2.8215, 5.999734], [0.0, 0.0, 0.0], [2.8215, 2.8215, 0.0], [0.0, 0.0, 3.999823], [2.8215, 2.8215, 3.999823], [2.8215, 0.0, 1.999911], [0.0, 2.8215, 1.999911], [2.8215, 0.0, 5.999734], [0.0, 2.8215, 5.999734]]}, "structure_after_relaxing_A": {"symbols": ["O", "O", "O", "O", "O", "O", "O", "O", "O", "O", "O", "O", "Nb", "Nb", "Nb", "Nb", "K", "K", "K", "K"], "cell": [[5.643, 0.0, 0.0], [0.0, 5.643, 0.0], [0.0, 0.0, 7.997081]], "positions": [[1.410723, 1.410778, 7.997016], [4.232223, 1.410722, 6.5e-05], [1.410777, 4.232278, 7.997016], [4.232277, 4.232222, 6.5e-05], [0.000109, 3e-06, 1.99927], [2.821391, 2.821503, 1.99927], [1.410723, 1.410778, 3.998606], [4.232223, 1.410722, 3.998476], [1.410777, 4.232278, 3.998606], [4.232277, 4.232222, 3.998476], [5.642891, -3e-06, 5.997811], [2.821609, 2.821497, 5.997811], [0.0, 0.0, 0.0], [2.8215, 2.8215, 0.0], [0.0, 0.0, 3.998541], [2.8215, 2.8215, 3.998541], [2.821574, 6e-06, 1.99927], [-7.4e-05, 2.821506, 1.99927], [2.821426, -6e-06, 5.997811], [7.4e-05, 2.821494, 5.997811]]}}, {"material": "Ba₀.₅Pb₀.₅TiO₃", "is_an_ordered_model_of_an_alloy": true, "strains_along_the_cell_vectors_in_the_plane_percent": [0.66, 0.66], "principal_strains_in_the_plane_percent": [0.66, 0.66], "strain_along_the_growth_percent": -0.48, "mean_bonds_A": {"Ti–O": 1.988}, "mean_B_O_B_angles_degrees": {"in the plane": 179.3, "across the plane": 180.0}, "electronic_permittivity_r2scan": 6.75, "share_of_exact_exchange": 0.148, "orbitals_of_the_edges_r2scan": {"valence": {"O 2p": 0.753, "Pb 6s": 0.246}, "conduction": {"Ti 3d": 0.998}}, "gap_eV": {"r²SCAN": 1.872, "HSE06": 2.68, "dielectric-dependent hybrid": 2.616, "that hybrid with spin–orbit coupling": 2.585}, "structure_before_relaxing_A": {"symbols": ["O", "O", "O", "O", "O", "O", "O", "O", "O", "O", "O", "O", "Ti", "Ti", "Ti", "Ti", "Ba", "Pb", "Ba", "Pb"], "cell": [[5.643, 0.0, 0.0], [0.0, 5.643, 0.0], [0.0, 0.0, 7.897766]], "positions": [[1.269675, 1.551825, -0.197421], [4.091175, 1.269675, 0.197421], [1.551825, 4.373325, -0.197421], [4.373325, 4.091175, 0.197421], [0.282183, 0.0, 1.974441], [2.539317, 2.8215, 1.974441], [1.269675, 1.551825, 4.146304], [4.091175, 1.269675, 3.751462], [1.551825, 4.373325, 4.146304], [4.373325, 4.091175, 3.751462], [-0.282183, 0.0, 5.923324], [3.103683, 2.8215, 5.923324], [0.0, 0.0, 0.0], [2.8215, 2.8215, 0.0], [0.0, 0.0, 3.948883], [2.8215, 2.8215, 3.948883], [2.8215, 0.0, 1.974441], [0.0, 2.8215, 1.974441], [2.8215, 0.0, 5.923324], [0.0, 2.8215, 5.923324]]}, "structure_after_relaxing_A": {"symbols": ["O", "O", "O", "O", "O", "O", "O", "O", "O", "O", "O", "O", "Ti", "Ti", "Ti", "Ti", "Ba", "Pb", "Ba", "Pb"], "cell": [[5.643, 0.0, 0.0], [0.0, 5.643, 0.0], [0.0, 0.0, 7.891159]], "positions": [[1.402617, 1.41888, 7.891025], [4.24038, 1.418882, 0.000203], [1.40262, 4.224118, 7.890957], [4.240383, 4.22412, 0.000134], [0.00021, -7e-05, 1.97279], [2.821174, 2.821549, 1.97279], [1.402617, 1.41888, 3.945714], [4.24038, 1.418882, 3.945377], [1.40262, 4.224118, 3.945782], [4.240383, 4.22412, 3.945445], [5.64279, 7e-05, 5.918369], [2.821826, 2.821451, 5.918369], [0.0, 0.0, 0.0], [2.8215, 2.8215, 0.0], [0.0, 0.0, 3.94558], [2.8215, 2.8215, 3.94558], [2.82151, -1.1e-05, 1.97279], [9.6e-05, 2.821532, 1.97279], [2.82149, 1.1e-05, 5.918369], [-9.6e-05, 2.821468, 5.918369]]}}], "superlattice": {"thicknesses_A": {"Ba₀.₅Pb₀.₅TiO₃": 21.7, "KNbO₃": 26.0}, "atoms_held": [1, 3, 6, 8, 11, 14, 17, 20, 23, 26, 29, 31, 34, 36, 39, 42, 45, 48, 51, 53, 56, 59, 63, 66, 70, 73, 76, 79, 82, 85, 89, 92, 95, 98, 102, 105, 108, 111, 115, 118], "structure_before_relaxing_A": {"symbols": ["O", "O", "O", "O", "O", "O", "O", "O", "O", "O", "O", "O", "O", "O", "O", "O", "O", "O", "O", "O", "O", "O", "O", "O", "O", "O", "O", "O", "O", "O", "O", "O", "O", "Ti", "Ti", "Ti", "Ti", "Ti", "Ti", "Ti", "Ti", "Ti", "Ti", "Ti", "Ba", "Ba", "Ba", "Pb", "Pb", "Pb", "Ba", "Ba", "Pb", "Pb", "Pb", "O", "O", "O", "O", "O", "O", "O", "O", "O", "O", "O", "O", "O", "O", "O", "O", "O", "O", "O", "O", "O", "O", "O", "O", "O", "O", "O", "O", "O", "O", "O", "O", "O", "O", "O", "O", "O", "O", "O", "Nb", "Nb", "Nb", "Nb", "Nb", "Nb", "Nb", "Nb", "Nb", "Nb", "Nb", "Nb", "Nb", "K", "K", "K", "K", "K", "K", "K", "K", "K", "K", "K", "K", "K"], "cell": [[5.643, 0.0, 0.0], [0.0, 5.643, 0.0], [0.0, 0.0, 47.6912]], "positions": [[1.402617, 1.41888, 47.691066], [1.402617, 1.41888, 7.891025], [1.402617, 1.41888, 15.782184], [4.24038, 1.418882, 7.891362], [4.24038, 1.418882, 15.782521], [1.40262, 4.224118, 47.690998], [1.40262, 4.224118, 7.890957], [1.40262, 4.224118, 15.782116], [4.240383, 4.22412, 7.891293], [4.240383, 4.22412, 15.782452], [0.00021, 5.64293, 1.97279], [0.00021, 5.64293, 9.863949], [0.00021, 5.64293, 17.755108], [2.821174, 2.821549, 1.97279], [2.821174, 2.821549, 9.863949], [2.821174, 2.821549, 17.755108], [1.402617, 1.41888, 3.945714], [1.402617, 1.41888, 11.836873], [1.402617, 1.41888, 19.728032], [4.24038, 1.418882, 3.945377], [4.24038, 1.418882, 11.836536], [4.24038, 1.418882, 19.727695], [1.40262, 4.224118, 3.945782], [1.40262, 4.224118, 11.836941], [1.40262, 4.224118, 19.7281], [4.240383, 4.22412, 3.945445], [4.240383, 4.22412, 11.836604], [4.240383, 4.22412, 19.727763], [5.64279, 7e-05, 5.918369], [5.64279, 7e-05, 13.809528], [2.821826, 2.821451, 5.918369], [2.821826, 2.821451, 13.809528], [2.821826, 2.821451, 21.700687], [-0.0, -0.0, -0.0], [-0.0, -0.0, 7.891159], [-0.0, -0.0, 15.782318], [2.8215, 2.8215, 7.891159], [2.8215, 2.8215, 15.782318], [-0.0, -0.0, 3.94558], [-0.0, -0.0, 11.836739], [-0.0, -0.0, 19.727898], [2.8215, 2.8215, 3.94558], [2.8215, 2.8215, 11.836739], [2.8215, 2.8215, 19.727898], [2.82151, 5.642989, 1.97279], [2.82151, 5.642989, 9.863949], [2.82151, 5.642989, 17.755108], [9.6e-05, 2.821532, 1.97279], [9.6e-05, 2.821532, 9.863949], [9.6e-05, 2.821532, 17.755108], [2.82149, 1.1e-05, 5.918369], [2.82149, 1.1e-05, 13.809528], [5.642904, 2.821468, 5.918369], [5.642904, 2.821468, 13.809528], [5.642904, 2.821468, 21.700687], [1.410723, 1.410778, 23.699892], [1.410723, 1.410778, 31.696973], [1.410723, 1.410778, 39.694054], [4.232223, 1.410722, 23.700022], [4.232223, 1.410722, 31.697103], [4.232223, 1.410722, 39.694184], [4.232223, 1.410722, 6.5e-05], [1.410777, 4.232278, 23.699892], [1.410777, 4.232278, 31.696973], [1.410777, 4.232278, 39.694054], [4.232277, 4.232222, 23.700022], [4.232277, 4.232222, 31.697103], [4.232277, 4.232222, 39.694184], [4.232277, 4.232222, 6.5e-05], [0.000109, 3e-06, 25.699227], [0.000109, 3e-06, 33.696308], [0.000109, 3e-06, 41.693389], [2.821391, 2.821503, 25.699227], [2.821391, 2.821503, 33.696308], [2.821391, 2.821503, 41.693389], [1.410723, 1.410778, 27.698563], [1.410723, 1.410778, 35.695644], [1.410723, 1.410778, 43.692725], [4.232223, 1.410722, 27.698433], [4.232223, 1.410722, 35.695514], [4.232223, 1.410722, 43.692595], [1.410777, 4.232278, 27.698563], [1.410777, 4.232278, 35.695644], [1.410777, 4.232278, 43.692725], [4.232277, 4.232222, 27.698433], [4.232277, 4.232222, 35.695514], [4.232277, 4.232222, 43.692595], [5.642891, 5.642997, 21.700687], [5.642891, 5.642997, 29.697768], [5.642891, 5.642997, 37.694849], [5.642891, 5.642997, 45.69193], [2.821609, 2.821497, 29.697768], [2.821609, 2.821497, 37.694849], [2.821609, 2.821497, 45.69193], [-0.0, -0.0, 23.699957], [-0.0, -0.0, 31.697038], [-0.0, -0.0, 39.694119], [2.8215, 2.8215, 23.699957], [2.8215, 2.8215, 31.697038], [2.8215, 2.8215, 39.694119], [2.8215, 2.8215, -0.0], [-0.0, -0.0, 27.698498], [-0.0, -0.0, 35.695579], [-0.0, -0.0, 43.69266], [2.8215, 2.8215, 27.698498], [2.8215, 2.8215, 35.695579], [2.8215, 2.8215, 43.69266], [2.821574, 6e-06, 25.699227], [2.821574, 6e-06, 33.696308], [2.821574, 6e-06, 41.693389], [5.642926, 2.821506, 25.699227], [5.642926, 2.821506, 33.696308], [5.642926, 2.821506, 41.693389], [2.821426, 5.642994, 21.700687], [2.821426, 5.642994, 29.697768], [2.821426, 5.642994, 37.694849], [2.821426, 5.642994, 45.69193], [7.4e-05, 2.821494, 29.697768], [7.4e-05, 2.821494, 37.694849], [7.4e-05, 2.821494, 45.69193]]}, "structure_after_relaxing_A": {"symbols": ["O", "O", "O", "O", "O", "O", "O", "O", "O", "O", "O", "O", "O", "O", "O", "O", "O", "O", "O", "O", "O", "O", "O", "O", "O", "O", "O", "O", "O", "O", "O", "O", "O", "Ti", "Ti", "Ti", "Ti", "Ti", "Ti", "Ti", "Ti", "Ti", "Ti", "Ti", "Ba", "Ba", "Ba", "Pb", "Pb", "Pb", "Ba", "Ba", "Pb", "Pb", "Pb", "O", "O", "O", "O", "O", "O", "O", "O", "O", "O", "O", "O", "O", "O", "O", "O", "O", "O", "O", "O", "O", "O", "O", "O", "O", "O", "O", "O", "O", "O", "O", "O", "O", "O", "O", "O", "O", "O", "O", "Nb", "Nb", "Nb", "Nb", "Nb", "Nb", "Nb", "Nb", "Nb", "Nb", "Nb", "Nb", "Nb", "K", "K", "K", "K", "K", "K", "K", "K", "K", "K", "K", "K", "K"], "cell": [[5.643, 0.0, 0.0], [0.0, 5.643, 0.0], [0.0, 0.0, 47.6912]], "positions": [[1.44101, 1.414569, 47.71102], [1.402617, 1.41888, 7.891025], [1.45066, 1.429702, 15.791145], [4.24038, 1.418882, 7.891362], [4.285674, 1.406086, 15.788177], [1.441013, 4.228429, 47.710952], [1.40262, 4.224118, 7.890957], [1.450663, 4.213296, 15.791077], [4.240383, 4.22412, 7.891293], [4.285677, 4.236916, 15.788108], [-0.000591, 5.64293, 1.972537], [0.00021, 5.64293, 9.863949], [0.005606, 5.64293, 17.76125], [2.776962, 2.821549, 2.001574], [2.821174, 2.821549, 9.863949], [2.79545, 2.821549, 17.767166], [1.340457, 1.408174, 3.949191], [1.402617, 1.41888, 11.836873], [1.327497, 1.425112, 19.733028], [4.185758, 1.424584, 3.953671], [4.24038, 1.418882, 11.836536], [4.209329, 1.442045, 19.738749], [1.34046, 4.234824, 3.949259], [1.40262, 4.224118, 11.836941], [1.3275, 4.217886, 19.733096], [4.185761, 4.218418, 3.953739], [4.240383, 4.22412, 11.836604], [4.209332, 4.200957, 19.738817], [5.641531, 7e-05, 5.931197], [5.64279, 7e-05, 13.809528], [2.735115, 2.821451, 5.925207], [2.821826, 2.821451, 13.809528], [2.773079, 2.821451, 21.715139], [-0.095935, 0.0, -0.027838], [0.0, 0.0, 7.891159], [-0.083384, 0.0, 15.790749], [2.8215, 2.8215, 7.891159], [2.739238, 2.8215, 15.788651], [0.093048, 0.0, 3.939523], [0.0, 0.0, 11.836739], [0.099413, 0.0, 19.739089], [2.96016, 2.8215, 3.951714], [2.8215, 2.8215, 11.836739], [2.965467, 2.8215, 19.73955], [2.829254, 5.642989, 1.973257], [2.82151, 5.642989, 9.863949], [2.834975, 5.642989, 17.788583], [0.096088, 2.821532, 2.027076], [9.6e-05, 2.821532, 9.863949], [0.070654, 2.821532, 17.726667], [2.853265, 1.1e-05, 5.927459], [2.82149, 1.1e-05, 13.809528], [5.790569, 2.821468, 5.953394], [5.642904, 2.821468, 13.809528], [5.745195, 2.821468, 21.487022], [1.43823, 1.40955, 23.706218], [1.410723, 1.410778, 31.696973], [1.453667, 1.412264, 39.6923], [4.266233, 1.420392, 23.694232], [4.232223, 1.410722, 31.697103], [4.266089, 1.418175, 39.695311], [4.273317, 1.401425, 0.030357], [1.438284, 4.233506, 23.706218], [1.410777, 4.232278, 31.696973], [1.453721, 4.230792, 39.6923], [4.266287, 4.222552, 23.694232], [4.232277, 4.232222, 31.697103], [4.266143, 4.224769, 39.695311], [4.273371, 4.241519, 0.030357], [-0.011414, 3e-06, 25.703027], [0.000109, 3e-06, 33.696308], [0.0052, 3e-06, 41.680462], [2.81931, 2.821503, 25.70124], [2.821391, 2.821503, 33.696308], [2.821144, 2.821503, 41.695889], [1.37378, 1.412163, 27.699879], [1.410723, 1.410778, 35.695644], [1.37791, 1.4152, 43.696341], [4.194588, 1.40958, 27.702838], [4.232223, 1.410722, 35.695514], [4.195487, 1.409617, 43.687188], [1.373834, 4.230893, 27.699879], [1.410777, 4.232278, 35.695644], [1.377964, 4.227856, 43.696341], [4.194642, 4.233364, 27.702838], [4.232277, 4.232222, 35.695514], [4.195541, 4.233327, 43.687188], [5.648678, 5.642997, 21.721584], [5.63044, 5.642997, 29.700545], [5.642891, 5.642997, 37.694849], [5.634084, 5.642997, 45.688569], [2.80799, 2.821497, 29.7008], [2.821609, 2.821497, 37.694849], [2.826469, 2.821497, 45.689259], [-0.093185, 0.0, 23.694418], [0.0, 0.0, 31.697038], [-0.109028, 0.0, 39.726085], [2.735966, 2.8215, 23.700005], [2.8215, 2.8215, 31.697038], [2.717278, 2.8215, 39.657408], [2.759384, 2.8215, -0.090439], [0.113155, 0.0, 27.69776], [0.0, 0.0, 35.695579], [0.109952, 0.0, 43.753808], [2.935177, 2.8215, 27.701234], [2.8215, 2.8215, 35.695579], [2.931377, 2.8215, 43.625008], [2.82456, 6e-06, 25.70179], [2.821574, 6e-06, 33.696308], [2.816378, 6e-06, 41.690276], [5.649298, 2.821506, 25.700798], [5.642926, 2.821506, 33.696308], [5.651865, 2.821506, 41.690348], [2.82402, 5.642994, 21.677296], [2.84569, 5.642994, 29.708396], [2.821426, 5.642994, 37.694849], [2.834541, 5.642994, 45.693746], [0.024647, 2.821494, 29.708188], [7.4e-05, 2.821494, 37.694849], [0.004906, 2.821494, 45.708782]]}}, "run_times": ["r²SCAN relaxation of a strained layer in the DFT code, 4 runs (20 atoms): 21 to 64 s each on 16 vCPUs (AMD EPYC, Intel Xeon).", "r²SCAN bands and permittivity of a strained layer in the DFT code, 2 runs (20 atoms): 53 to 58 s each on 16 vCPUs (AMD EPYC, Intel Xeon).", "r²SCAN, HSE06, dielectric-dependent hybrid and spin–orbit levels of a strained layer in the DFT code, 2 runs (20 atoms): 128 to 194 s each on 16 vCPUs (Intel Xeon).", "r²SCAN relaxation of the superlattice (120 atoms): 459 s on 16 vCPUs (AMD EPYC)."]}